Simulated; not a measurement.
{"series": "the step X–H → bare X + H in a nearby bond (X is the site's own atom), at the dangling bonds in a stack of SiO₂ on the polar faces of 4H-SiC", "what_changes": "the site", "about": "These values are gathered from the members' own records, and the series may have further members that aren't given here. A pair of members is compared in the methods that have both. The methods disagree on it if two put it in opposite orders, each by more than any stated margin, and it's otherwise too close to tell if one is within that margin. Signs are counted likewise. A percentage is null where the mean size is within the margin. Agreement between methods doesn't show that they're right.", "quantities": [{"quantity": "the barrier from the start, in eV", "methods_and_checks": ["Plane-wave PAW DFT, with waves that fade out about a cutoff of 510 eV and end at 561, the one k-point (¼, ¼, ¼) and 0.01 eV of Gaussian smearing. A learned potential proposed each route, and r²SCAN and HSE06 each relaxed its ends and its elastic band, unless a member's note says otherwise. The other hybrids are single points on HSE06's path, and the other functionals on r²SCAN's. Each member has its own lowest route, so the partner atoms can differ, as well as what the series changes. A route has a start and an end. Each is this route's own local minimum, with the reactants or the products side by side, and their lowest form can lie well under it. Against 10 measured activation energies of H₂'s reaction with dangling bonds and of the H's loss, with zero-point terms, HSE06 was 0.35 eV off on average (16% of their size). That missed our marks, but beat predicting no change between like cases. The others' mean misses were: HISS 0.36 eV (17%), r²SCAN 0.39 eV (18%). At the Si and Ge of a channel, its barriers counted from H₂ in the gas were on average 0.33 eV too low (21%), and its energies to free an H atom 0.48 eV too high (18%). Some of the measured barriers count from H₂ dissolved in the oxide, which could move that first error by 0.1 eV (6%) either way. Those are all in Si, SiGe, SiC or SiO₂, and no other material's, passivant's or step's energy was checked."], "members": [{"member": "a dangling bond on C, backed by three Si, at H184, 0.8 Å into the 4H-SiC from interface 2, the C face, (000-1), of 4H-SiC under SiO₂", "HSE06": 3.76, "HISS": 4.03, "r²SCAN": 3.67, "RPBE": 3.53}, {"member": "a dangling bond on C, backed by three Si, at H185, 0.8 Å into the 4H-SiC from interface 2, the C face, (000-1), of 4H-SiC under SiO₂", "HSE06": 3.64, "HISS": 3.9, "r²SCAN": 3.57, "RPBE": 3.42}, {"member": "a dangling bond on C, backed by three Si, at H187, 0.8 Å into the 4H-SiC from interface 2, the C face, (000-1), of 4H-SiC under SiO₂", "HSE06": 3.6, "HISS": 3.85, "r²SCAN": 3.51, "RPBE": 3.38}, {"member": "a dangling bond on O, backed by one Si, at H191, 3.3 Å into the amorphous SiO₂ from interface 1, the Si face, (0001), of 4H-SiC under SiO₂", "note": "In HSE06 and r²SCAN H283 ends on C181 alone, and not midway in a bond.", "HSE06": 2.81, "HISS": 3.06, "r²SCAN": 2.6, "RPBE": 2.41}, {"member": "a dangling bond on Si, backed by three C, at H183, 0.8 Å into the 4H-SiC from interface 1, the Si face, (0001), of 4H-SiC under SiO₂", "note": "In HSE06 and r²SCAN H283 ends on Si178 alone, and not midway in a bond. In HSE06 the program warned that an end may lie above its minimum, which would make the barrier from it too low. In HSE06 the path dips at least 0.07 eV under its end on that side of the top, so the barrier from that dip is higher. In r²SCAN another route's start, with the reactants placed otherwise, lies 0.05 eV under this one's, so the barrier from there is that much higher.", "HSE06": 4.03, "HISS": 4.16, "r²SCAN": 3.9, "RPBE": 3.88}], "agreement": {"margin": 0.05, "all methods": {"on_each_member's_sign": {"agree": 5, "disagree": 0}, "on_each_pair's_order": {"agree": 9, "disagree": 0, "too_close_to_tell": 1}}, "HISS against HSE06": {"on_each_member's_sign": {"agree": 5, "disagree": 0}, "on_each_pair's_order": {"agree": 9, "disagree": 0, "too_close_to_tell": 1}, "mean_difference": 0.232, "mean_absolute_difference_as_percent_of_the_mean_size": 6.5, "mean_absolute_difference_in_changes_between_members_as_percent_of_their_mean_size": 11.2}, "r²SCAN against HSE06": {"on_each_member's_sign": {"agree": 5, "disagree": 0}, "on_each_pair's_order": {"agree": 9, "disagree": 0, "too_close_to_tell": 1}, "mean_difference": -0.118, "mean_absolute_difference_as_percent_of_the_mean_size": 3.3, "mean_absolute_difference_in_changes_between_members_as_percent_of_their_mean_size": 12.3}, "RPBE against HSE06": {"on_each_member's_sign": {"agree": 5, "disagree": 0}, "on_each_pair's_order": {"agree": 9, "disagree": 0, "too_close_to_tell": 1}, "mean_difference": -0.244, "mean_absolute_difference_as_percent_of_the_mean_size": 6.8, "mean_absolute_difference_in_changes_between_members_as_percent_of_their_mean_size": 19.6}}}, {"quantity": "the reverse barrier, in eV", "methods_and_checks": ["Plane-wave PAW DFT, with waves that fade out about a cutoff of 510 eV and end at 561, the one k-point (¼, ¼, ¼) and 0.01 eV of Gaussian smearing. A learned potential proposed each route, and r²SCAN and HSE06 each relaxed its ends and its elastic band, unless a member's note says otherwise. The other hybrids are single points on HSE06's path, and the other functionals on r²SCAN's. Each member has its own lowest route, so the partner atoms can differ, as well as what the series changes. A route has a start and an end. Each is this route's own local minimum, with the reactants or the products side by side, and their lowest form can lie well under it. Against 10 measured activation energies of H₂'s reaction with dangling bonds and of the H's loss, with zero-point terms, HSE06 was 0.35 eV off on average (16% of their size). That missed our marks, but beat predicting no change between like cases. The others' mean misses were: HISS 0.36 eV (17%), r²SCAN 0.39 eV (18%). At the Si and Ge of a channel, its barriers counted from H₂ in the gas were on average 0.33 eV too low (21%), and its energies to free an H atom 0.48 eV too high (18%). Some of the measured barriers count from H₂ dissolved in the oxide, which could move that first error by 0.1 eV (6%) either way. Those are all in Si, SiGe, SiC or SiO₂, and no other material's, passivant's or step's energy was checked."], "members": [{"member": "a dangling bond on C, backed by three Si, at H184, 0.8 Å into the 4H-SiC from interface 2, the C face, (000-1), of 4H-SiC under SiO₂", "HSE06": 0.22, "HISS": 0.34, "r²SCAN": 0.19, "RPBE": 0.11}, {"member": "a dangling bond on C, backed by three Si, at H185, 0.8 Å into the 4H-SiC from interface 2, the C face, (000-1), of 4H-SiC under SiO₂", "HSE06": 0.16, "HISS": 0.27, "r²SCAN": 0.13, "RPBE": 0.06}, {"member": "a dangling bond on C, backed by three Si, at H187, 0.8 Å into the 4H-SiC from interface 2, the C face, (000-1), of 4H-SiC under SiO₂", "HSE06": 0.32, "HISS": 0.43, "r²SCAN": 0.29, "RPBE": 0.25}, {"member": "a dangling bond on O, backed by one Si, at H191, 3.3 Å into the amorphous SiO₂ from interface 1, the Si face, (0001), of 4H-SiC under SiO₂", "note": "In HSE06 and r²SCAN H283 ends on C181 alone, and not midway in a bond.", "HSE06": 0.94, "HISS": 1.14, "r²SCAN": 0.94, "RPBE": 0.78}, {"member": "a dangling bond on Si, backed by three C, at H183, 0.8 Å into the 4H-SiC from interface 1, the Si face, (0001), of 4H-SiC under SiO₂", "note": "In HSE06 and r²SCAN H283 ends on Si178 alone, and not midway in a bond. In HSE06 the program warned that an end may lie above its minimum, which would make the barrier from it too low. In HSE06 the path dips at least 0.07 eV under its end on that side of the top, so the barrier from that dip is higher. In r²SCAN another route's start, with the reactants placed otherwise, lies 0.05 eV under this one's, so the barrier from there is that much higher.", "HSE06": 1.9, "HISS": 1.92, "r²SCAN": 1.88, "RPBE": 1.93}], "agreement": {"margin": 0.05, "all methods": {"on_each_member's_sign": {"agree": 5, "disagree": 0}, "on_each_pair's_order": {"agree": 9, "disagree": 0, "too_close_to_tell": 1}}, "HISS against HSE06": {"on_each_member's_sign": {"agree": 5, "disagree": 0}, "on_each_pair's_order": {"agree": 10, "disagree": 0}, "mean_difference": 0.112, "mean_absolute_difference_as_percent_of_the_mean_size": 15.8, "mean_absolute_difference_in_changes_between_members_as_percent_of_their_mean_size": 8.8}, "r²SCAN against HSE06": {"on_each_member's_sign": {"agree": 5, "disagree": 0}, "on_each_pair's_order": {"agree": 10, "disagree": 0}, "mean_difference": -0.022, "mean_absolute_difference_as_percent_of_the_mean_size": 3.1, "mean_absolute_difference_in_changes_between_members_as_percent_of_their_mean_size": 1.7}, "RPBE against HSE06": {"on_each_member's_sign": {"agree": 5, "disagree": 0}, "on_each_pair's_order": {"agree": 9, "disagree": 0, "too_close_to_tell": 1}, "mean_difference": -0.082, "mean_absolute_difference_as_percent_of_the_mean_size": 13.3, "mean_absolute_difference_in_changes_between_members_as_percent_of_their_mean_size": 10.0}}}, {"quantity": "the reaction energy, in eV", "methods_and_checks": ["Plane-wave PAW DFT, with waves that fade out about a cutoff of 510 eV and end at 561, the one k-point (¼, ¼, ¼) and 0.01 eV of Gaussian smearing. A learned potential proposed each route, and r²SCAN and HSE06 each relaxed its ends and its elastic band, unless a member's note says otherwise. The other hybrids are single points on HSE06's path, and the other functionals on r²SCAN's. Each member has its own lowest route, so the partner atoms can differ, as well as what the series changes. A route has a start and an end. Each is this route's own local minimum, with the reactants or the products side by side, and their lowest form can lie well under it. Against 10 measured activation energies of H₂'s reaction with dangling bonds and of the H's loss, with zero-point terms, HSE06 was 0.35 eV off on average (16% of their size). That missed our marks, but beat predicting no change between like cases. The others' mean misses were: HISS 0.36 eV (17%), r²SCAN 0.39 eV (18%). At the Si and Ge of a channel, its barriers counted from H₂ in the gas were on average 0.33 eV too low (21%), and its energies to free an H atom 0.48 eV too high (18%). Some of the measured barriers count from H₂ dissolved in the oxide, which could move that first error by 0.1 eV (6%) either way. Those are all in Si, SiGe, SiC or SiO₂, and no other material's, passivant's or step's energy was checked."], "members": [{"member": "a dangling bond on C, backed by three Si, at H184, 0.8 Å into the 4H-SiC from interface 2, the C face, (000-1), of 4H-SiC under SiO₂", "HSE06": 3.54, "HISS": 3.69, "r²SCAN": 3.48, "RPBE": 3.42}, {"member": "a dangling bond on C, backed by three Si, at H185, 0.8 Å into the 4H-SiC from interface 2, the C face, (000-1), of 4H-SiC under SiO₂", "HSE06": 3.48, "HISS": 3.63, "r²SCAN": 3.43, "RPBE": 3.36}, {"member": "a dangling bond on C, backed by three Si, at H187, 0.8 Å into the 4H-SiC from interface 2, the C face, (000-1), of 4H-SiC under SiO₂", "HSE06": 3.27, "HISS": 3.42, "r²SCAN": 3.22, "RPBE": 3.13}, {"member": "a dangling bond on O, backed by one Si, at H191, 3.3 Å into the amorphous SiO₂ from interface 1, the Si face, (0001), of 4H-SiC under SiO₂", "note": "In HSE06 and r²SCAN H283 ends on C181 alone, and not midway in a bond.", "HSE06": 1.87, "HISS": 1.92, "r²SCAN": 1.66, "RPBE": 1.64}, {"member": "a dangling bond on Si, backed by three C, at H183, 0.8 Å into the 4H-SiC from interface 1, the Si face, (0001), of 4H-SiC under SiO₂", "note": "In HSE06 and r²SCAN H283 ends on Si178 alone, and not midway in a bond. In HSE06 the program warned that an end may lie above its minimum, which would make the barrier from it too low. In HSE06 the path dips at least 0.07 eV under its end on that side of the top, so the barrier from that dip is higher. In r²SCAN another route's start, with the reactants placed otherwise, lies 0.05 eV under this one's, so the barrier from there is that much higher.", "HSE06": 2.14, "HISS": 2.24, "r²SCAN": 2.02, "RPBE": 1.96}], "agreement": {"margin": 0.05, "all methods": {"on_each_member's_sign": {"agree": 5, "disagree": 0}, "on_each_pair's_order": {"agree": 9, "disagree": 0, "too_close_to_tell": 1}}, "HISS against HSE06": {"on_each_member's_sign": {"agree": 5, "disagree": 0}, "on_each_pair's_order": {"agree": 10, "disagree": 0}, "mean_difference": 0.12, "mean_absolute_difference_as_percent_of_the_mean_size": 4.2, "mean_absolute_difference_in_changes_between_members_as_percent_of_their_mean_size": 5.3}, "r²SCAN against HSE06": {"on_each_member's_sign": {"agree": 5, "disagree": 0}, "on_each_pair's_order": {"agree": 9, "disagree": 0, "too_close_to_tell": 1}, "mean_difference": -0.098, "mean_absolute_difference_as_percent_of_the_mean_size": 3.4, "mean_absolute_difference_in_changes_between_members_as_percent_of_their_mean_size": 8.3}, "RPBE against HSE06": {"on_each_member's_sign": {"agree": 5, "disagree": 0}, "on_each_pair's_order": {"agree": 10, "disagree": 0}, "mean_difference": -0.158, "mean_absolute_difference_as_percent_of_the_mean_size": 5.5, "mean_absolute_difference_in_changes_between_members_as_percent_of_their_mean_size": 6.0}}}, {"quantity": "the top's height over the separated reactants, with the site neutral, any molecule in the gas and any carrier at the band edge of 4H-SiC, in eV", "methods_and_checks": ["Plane-wave PAW DFT, with waves that fade out about a cutoff of 510 eV and end at 561, the one k-point (¼, ¼, ¼) and 0.01 eV of Gaussian smearing. A learned potential proposed each route, and r²SCAN and HSE06 each relaxed its ends and its elastic band, unless a member's note says otherwise. The other hybrids are single points on HSE06's path, and the other functionals on r²SCAN's. Each member has its own lowest route, so the partner atoms can differ, as well as what the series changes. A route has a start and an end. Each is this route's own local minimum, with the reactants or the products side by side, and their lowest form can lie well under it. Against 10 measured activation energies of H₂'s reaction with dangling bonds and of the H's loss, with zero-point terms, HSE06 was 0.35 eV off on average (16% of their size). That missed our marks, but beat predicting no change between like cases. The others' mean misses were: HISS 0.36 eV (17%), r²SCAN 0.39 eV (18%). At the Si and Ge of a channel, its barriers counted from H₂ in the gas were on average 0.33 eV too low (21%), and its energies to free an H atom 0.48 eV too high (18%). Some of the measured barriers count from H₂ dissolved in the oxide, which could move that first error by 0.1 eV (6%) either way. Those are all in Si, SiGe, SiC or SiO₂, and no other material's, passivant's or step's energy was checked."], "members": [{"member": "a dangling bond on C, backed by three Si, at H184, 0.8 Å into the 4H-SiC from interface 2, the C face, (000-1), of 4H-SiC under SiO₂", "HSE06": 3.76, "HISS": 4.03, "r²SCAN": 3.67, "RPBE": 3.53}, {"member": "a dangling bond on C, backed by three Si, at H185, 0.8 Å into the 4H-SiC from interface 2, the C face, (000-1), of 4H-SiC under SiO₂", "HSE06": 3.64, "HISS": 3.9, "r²SCAN": 3.57, "RPBE": 3.42}, {"member": "a dangling bond on C, backed by three Si, at H187, 0.8 Å into the 4H-SiC from interface 2, the C face, (000-1), of 4H-SiC under SiO₂", "HSE06": 3.6, "HISS": 3.85, "r²SCAN": 3.51, "RPBE": 3.38}, {"member": "a dangling bond on O, backed by one Si, at H191, 3.3 Å into the amorphous SiO₂ from interface 1, the Si face, (0001), of 4H-SiC under SiO₂", "note": "In HSE06 and r²SCAN H283 ends on C181 alone, and not midway in a bond.", "HSE06": 2.81, "HISS": 3.05, "r²SCAN": 2.6, "RPBE": 2.41}, {"member": "a dangling bond on Si, backed by three C, at H183, 0.8 Å into the 4H-SiC from interface 1, the Si face, (0001), of 4H-SiC under SiO₂", "note": "In HSE06 and r²SCAN H283 ends on Si178 alone, and not midway in a bond. In HSE06 the program warned that an end may lie above its minimum, which would make the barrier from it too low. In HSE06 the path dips at least 0.07 eV under its end on that side of the top, so the barrier from that dip is higher. In r²SCAN another route's start, with the reactants placed otherwise, lies 0.05 eV under this one's, so the barrier from there is that much higher.", "HSE06": 4.09, "HISS": 4.23, "r²SCAN": 3.95, "RPBE": 3.92}], "agreement": {"margin": 0.05, "all methods": {"on_each_member's_sign": {"agree": 5, "disagree": 0}, "on_each_pair's_order": {"agree": 9, "disagree": 0, "too_close_to_tell": 1}}, "HISS against HSE06": {"on_each_member's_sign": {"agree": 5, "disagree": 0}, "on_each_pair's_order": {"agree": 9, "disagree": 0, "too_close_to_tell": 1}, "mean_difference": 0.232, "mean_absolute_difference_as_percent_of_the_mean_size": 6.5, "mean_absolute_difference_in_changes_between_members_as_percent_of_their_mean_size": 10.3}, "r²SCAN against HSE06": {"on_each_member's_sign": {"agree": 5, "disagree": 0}, "on_each_pair's_order": {"agree": 9, "disagree": 0, "too_close_to_tell": 1}, "mean_difference": -0.12, "mean_absolute_difference_as_percent_of_the_mean_size": 3.4, "mean_absolute_difference_in_changes_between_members_as_percent_of_their_mean_size": 12.1}, "RPBE against HSE06": {"on_each_member's_sign": {"agree": 5, "disagree": 0}, "on_each_pair's_order": {"agree": 9, "disagree": 0, "too_close_to_tell": 1}, "mean_difference": -0.248, "mean_absolute_difference_as_percent_of_the_mean_size": 6.9, "mean_absolute_difference_in_changes_between_members_as_percent_of_their_mean_size": 17.3}}}]}